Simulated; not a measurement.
{"formula": "Zr3Fe8Sn", "space_group": "R3m", "property": "magnetocrystalline anisotropy and orbital moments", "method": {"name": "r²SCAN with spin–orbit coupling, in the projected form, by second variation, summed by tetrahedra, without the spins' canting", "program": "dft", "known_error": "On 20 ferromagnetic metals in our tests, given their measured structures and orders, it had the measured easy direction for 16 and the anisotropy constant within a factor of two for 10, but another order can reverse its sign. r²SCAN has no unique form for spins that can tilt. On 60 random magnets with small cells, in the DFT code but with smearing, older PAW data and coarser k-meshes, the spin–orbit part in its multicollinear form, which we trust less, differed from the projected form's by a median of 21%, and had the other sign for 6."}, "notes": ["The anisotropy is for 0 K, and includes the dipolar energy. We haven't tested the orbital moments against measurements.", "An element's sites are numbered as they come in the structure.", "The remaining notes are on the crystal's structure and ground state.", "r²SCAN puts the magnetic metals Cr, Fe and Co too low in energy beside many of their compounds, so one that has been made can seem unstable, most of all where that element is among its competing phases.", "r²SCAN can give a metal moments that are too large, or that the real one lacks, and can choose the wrong order."], "values": {"anisotropy_constant_MJ_per_m3": -0.32, "anisotropy_energy_meV_per_magnetic_atom": -0.045, "easy_plane_at_right_angles_to": "c", "direction_is_clear_of_the_k_point_error": true, "field_that_turns_it_out_of_the_plane_T": 0.77, "spin_magnetisation_T": 1.05, "orbital_moments_μB": {"spins along c": {"Zr1": -0.022, "Zr2": -0.016, "Zr3": -0.02, "Fe1": 0.055, "Fe2": 0.042, "Fe3": 0.048, "Fe4": 0.05, "Sn": 0.005}, "spins along a": {"Zr1": -0.027, "Zr2": -0.019, "Zr3": -0.015, "Fe1": 0.054, "Fe2": 0.043, "Fe3": 0.047, "Fe4": 0.049, "Sn": 0.007}}}, "structure": {"cell": {"a": 5.005, "c": 24.569}, "sites": [["Zr", "3a", 0, 0, 0], ["Zr", "3a", 0, 0, 0.1263], ["Zr", "3a", 0, 0, 0.503], ["Fe", "3a", 0, 0, 0.3137], ["Fe", "3a", 0, 0, 0.8135], ["Fe", "9b", 0.1663, 0.8337, 0.3974], ["Fe", "9b", 0.1675, 0.8325, 0.8963], ["Sn", "3a", 0, 0, 0.6269]], "relaxed_in": "r²SCAN", "starting_structure": "a calculated one from the Alexandria database"}, "ground_state": {"method": "r²SCAN", "program": "dft", "energy_above_hull_meV_per_atom": 36, "magnetic_order": "ferrimagnetic"}, "notes_on_the_results": {"notes": ["Spin–orbit coupling is added to the collinear state by second variation. In r²SCAN the spin moments within atomic spheres are Zr1 −0.73, Zr2 −0.73, Zr3 −0.65, Fe1 2.59, Fe2 2.54, Fe3 2.55, Fe4 2.59 μB. The magnetic atoms are taken to be those of Fe1, Fe2, Fe3 and Fe4.", "The spins lie in the plane at right angles to c. Along c they cost 0.045 meV per magnetic atom more, so K = −0.322 MJ/m³, to within about 0.042 from the k-points and how they are summed.", "In meV per magnetic atom, the energy along a less that along c is made of −0.0324 from spin–orbit coupling in second variation with smearing, −0.0118 from removing the smearing and −0.0006 from the dipolar fields between the atoms (without a sample's shape). Half the change in each element's spin–orbit energy is Zr −0.0052, Fe −0.0029, Sn −0.0226. That splits what two elements cause together equally between them, and would add up to the first part if second order were exact.", "Orbital moments are means over a site's atoms, projected on orthogonalised (Löwdin) atomic orbitals, in second variation, and positive where parallel to the atom's spin.", "As a magnet it has no easy axis, and so no magnetic hardness.", "The dipolar part is summed over the spin density of the run without spin–orbit coupling. It leaves out each atom's field on itself, taking an atom to be all the points that lie nearest to it. With touching spheres as the atoms, it would be +0.000 meV per magnetic atom, in place of −0.001.", "In its projected form, r²SCAN sees the spin density only along the direction that is being tested, so a tilt of the spins away from that direction has no exchange field. Symmetry lets the spins cant when they lie along some of these directions. The projected form leaves out the energy of that canting, which can exceed the whole anisotropy, and reverse its sign.", "The finest k-mesh has 6,912 points. The directions' energies are summed on it by tetrahedra, which have no smearing but converge more slowly with the k-mesh. The density, the spin and orbital moments and the elements' shares have a Gaussian smearing of 0.1 eV. The PAW data and the cutoff, of 561 eV, are the defaults of the DFT code."]}, "run_times": {"this_property": ["r²SCAN single point (12 atoms, 256 k-points, spin-polarised): 48 s on 4 vCPUs (Intel Xeon).", "NumPy and SciPy, dipolar sum over the spin density: 24 s on 4 vCPUs (Intel Xeon).", "r²SCAN single point with force-theorem magnetic anisotropy, continued from the converged state, 2 runs (12 atoms, 256 k-points, spin-polarised): 15 min (2,048-point k-mesh for the non-self-consistent bands) and 28 min (6,912-point k-mesh for the non-self-consistent bands) on 4 vCPUs (Intel Xeon).", "Together these used 3.0 vCPU-hours."]}}